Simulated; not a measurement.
{"formula": "MnFe5", "space_group": "Cm", "property": "magnetic ground state among collinear orders", "method": {"name": "r²SCAN", "program": "dft", "known_error": "On metals of V to Ni other than oxides and halides in our tests, it told rightly whether a magnet has a net moment or is an antiferromagnet in 82 of 96, made strong magnets' net moments 14% too large on average, and gave moments to 13 of 22 that have no magnetic order. Its competing phases and elements may have used any of our builds. Put on one zero, their energies agreed within 0.13 meV per atom in nine of ten, but about one magnetic run in fifty ended in another state."}, "notes": ["The moments are spins alone, and a site's is that within a sphere whose radius is about 0.4 of its atom's shortest bond.", "A label such as Fe1 counts that element's sites, in the structure's order.", "Moments that are too large can reverse the polarisation's sign, as they do in iron.", "r²SCAN puts the magnetic metals Cr, Fe and Co too low in energy beside many of their compounds, so one that has been made can seem unstable, most of all where that element is among its competing phases.", "In our tests r²SCAN made most magnetic metals' net moments too large, a few by over half. A weak moment can be several times too large, and even a large one may not be real."], "caution": "Some of these results are doubtful; see the notes after them.", "structure": {"cell": {"a": 9.824, "b": 2.463, "c": 6.408, "beta": 103.04}, "sites": [["Mn", "2a", 0, 0, 0], ["Fe", "2a", 0.071, 0, 0.6425], ["Fe", "2a", 0.3292, 0, 0.6586], ["Fe", "2a", 0.4052, 0, 0.3135], ["Fe", "2a", 0.6633, 0, 0.329], ["Fe", "2a", 0.739, 0, 0.9777]], "relaxed_in": "r²SCAN", "starting_structure": "a calculated one from the Alexandria database"}, "values": {"magnetic_order": "ferromagnetic", "kind_of_order_is_decided_in_this_method": true, "net_moment_μB_per_formula_unit": 17.66, "magnetisation_T": 2.73, "site_moments_μB": {"Mn": 3.51, "Fe1": 2.94, "Fe2": 2.93, "Fe3": 2.93, "Fe4": 2.91, "Fe5": 2.92}, "spin_polarisation_at_fermi_level_percent": -58, "list_of_orders": [{"order": "parallel spins", "energy_meV_per_magnetic_atom": 0}, {"order": "spins opposed in none of the Fe2–Fe3 pairs at 2.49 Å, none of the Fe4–Fe5 pairs at 2.53 Å, none of the Fe5–Mn pairs at 2.53 Å and all of the Fe1–Mn pairs at 2.54 Å", "energy_meV_per_magnetic_atom": 43}, {"order": "spins opposed in none of the Fe2–Fe3 pairs at 2.49 Å, all of the Fe4–Fe5 pairs at 2.53 Å, none of the Fe5–Mn pairs at 2.53 Å and none of the Fe1–Mn pairs at 2.54 Å", "energy_meV_per_magnetic_atom": 54}, {"order": "Fe opposed to Mn (spins opposed in none of the Fe2–Fe3 pairs at 2.49 Å, none of the Fe4–Fe5 pairs at 2.53 Å, all of the Fe5–Mn pairs at 2.53 Å and all of the Fe1–Mn pairs at 2.54 Å)", "energy_meV_per_magnetic_atom": 58}]}, "ground_state": {"method": "r²SCAN", "program": "dft", "energy_above_hull_meV_per_atom": 149}, "notes_on_the_results": {"notes": ["By their coarse meshes of k-points, the list's energies can be several meV off.", "The polarisation is averaged over about 0.1 eV, and is negative since it favours the minority spin.", "This is the lowest state found from 52 collinear starts. The list's distances and energies, per Mn or Fe atom, are from rougher runs with fewer k-points, on the structure relaxed from parallel spins. With the two compared states relaxed and with the full k-points, the best other state lies 36 meV per Mn or Fe atom higher. The list leaves out further states, from +71 up."]}}